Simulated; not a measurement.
{"formula": "Rb2Se2", "space_group": "P-62m", "property": "band gap under pressure", "method": {"name": "r²SCAN+rVV10, from cells of slightly less and more volume with the shape and atoms relaxed, at 0 K", "program": "dft", "known_error": "In our tests of r²SCAN on nine mostly stiff crystals without moments, the gap's dE/d ln V was on average 1.0 eV from the measured one and its dE/dP 7 meV per GPa, though a soft crystal's error per GPa can be many times that."}, "notes": ["The remaining notes are on the crystal's structure and ground state.", "A real form can lie above another if it is made at high pressure or temperature. DFT can also misrank two forms, as r²SCAN puts rutile above anatase, and hcp Co above bcc.", "The gap in r²SCAN+rVV10 is typically 20 to 30% too narrow, by our tests."], "caution": "Some of these results are doubtful; see the notes after them.", "structure": {"cell": {"a": 9.272, "c": 6.145}, "sites": [["Rb", "3f", 0.3134, 0, 0], ["Rb", "3g", 0.6479, 0, 0.5], ["Se", "2e", 0, 0, 0.3045], ["Se", "4h", "1/3", "2/3", 0.1969]], "relaxed_in": "r²SCAN+rVV10", "starting_structure": "a calculated one from the Materials Project"}, "values": {"gap_slope_with_pressure_meV_per_GPa": -38.8, "gap_slope_with_log_volume_eV": 0.63, "least_direct_gap_slope_with_log_volume_eV": -0.46, "hydrostatic_bulk_modulus_GPa": 16.3}, "ground_state": {"method": "r²SCAN+rVV10", "program": "dft", "energy_above_hull_meV_per_atom": 14, "band_gap_eV": 1.18, "magnetic_order": "none"}, "notes_on_the_results": {"notes": ["With 2% less and more volume (steps of 0.02 in ln V), and the shape and atoms relaxed, the pressure changes by +0.34 and −0.31 GPa, which is a bulk modulus of 16.3 GPa. Each 1% of volume changes a by 0.21% and c by 0.59%.", "The r²SCAN+rVV10 gap changes by −14 meV when squeezed and by +11 meV when stretched, so dE/d ln V is 0.63 eV and dE/dP is −38.8 meV per GPa.", "The least direct gap changes by +9 meV when squeezed and by −10 meV when stretched, so its dE/d ln V is −0.46 eV and its dE/dP is 28.5 meV per GPa.", "A slope of under 1 eV in the volume is within the method's error, so even its sign is unsure.", "The remaining notes are on the crystal's structure and ground state.", "The crystal lies 14 meV per atom above another structure of this formula, one built by analogy with a form of RbTe, in space group Pbam."]}, "run_times": {"this_property": ["r²SCAN+rVV10 relaxation in a fixed cell, 5 runs (12 atoms, 96 k-points): from 12 s (1 step) to 30 s (2 steps) on 16 vCPUs, summing to 1.8 min.", "r²SCAN+rVV10 single point with band energies, 3 runs (12 atoms, 36 k-points, bands at 28 k-points): 13 to 14 s each on 16 vCPUs (AMD EPYC), summing to 40 s.", "Together these used 39 vCPU-minutes."]}}